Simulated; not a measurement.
{"formula": "C13H10ClNO3S", "space_group": "P-1", "property": "orbital make-up of the electronic states", "method": {"name": "r²SCAN+rVV10, with Löwdin's projections of the states", "program": "our DFT code", "known_error": "In our tests on 61 crystals, our DFT code and VASP agreed within 0.05 eV on a centre and 1 point on a share nine times in ten, but another choice of orbitals often changes a share by 10 to 60% of itself, and typically moves a centre by 0.1 eV, or by 0.3 for an early metal's d and 0.7 for a metal's p."}, "notes": ["Our DFT code projects the states on free atoms' orbitals, made orthogonal by Löwdin's method, and our own script averages over energy, so counts and shares are approximate.", "A shell's centre is the mean energy of the middle 80% of its filled states, over all its element's atoms, and its marks are the means around their 10% and 90% points. Its count includes its share of the bonds, so a formally empty shell has one too.", "Energies are from the valence-band top, and states are counted down to −12 eV. A shell may have gaps between its marks, so its centre is a mean and needn't be a level. Weight in a distant band can pull a mark far out, and the centre too.", "The shares of the highest filled and the lowest empty state are means over any states that are degenerate with them. Those within 0.3 eV can differ, since a flatter band nearby can outweigh that state.", "The rest of the states lies in shells that aren't named, such as most elements' outer s, or in no orbital, as between the atoms.", "The remaining notes are on the crystal's structure and ground state.", "In a crystal of molecules, the gap in r²SCAN+rVV10 was typically 35 to 45% narrower than by G₀W₀ in our tests."], "caution": "Some of these results are doubtful; see the notes after them.", "structure": {"cell": {"a": 5.275, "b": 10.429, "c": 10.81, "alpha": 86.86, "beta": 83.05, "gamma": 80.89}, "sites": [["C", "2i", 0.0122, 0.3959, 0.2607], ["C", "2i", 0.0623, 0.7406, 0.5571], ["C", "2i", 0.1204, 0.6969, 0.6757], ["C", "2i", 0.1281, 0.3057, 0.4983], ["C", "2i", 0.2018, 0.4451, 0.3154], ["C", "2i", 0.235, 0.0444, 0.1558], ["C", "2i", 0.2585, 0.3982, 0.4341], ["C", "2i", 0.2556, 0.9263, 0.0993], ["C", "2i", 0.3517, 0.5454, 0.256], ["C", "2i", 0.3494, 0.1501, 0.807], ["C", "2i", 0.3731, 0.0319, 0.7502], ["C", "2i", 0.4189, 0.0647, 0.2318], ["C", "2i", 0.463, 0.8301, 0.1192], ["H", "2i", 0.0386, 0.5718, 0.8312], ["H", "2i", 0.0753, 0.1208, 0.1411], ["H", "2i", 0.1147, 0.9081, 0.04], ["H", "2i", 0.1508, 0.5688, 0.0958], ["H", "2i", 0.1744, 0.2706, 0.5901], ["H", "2i", 0.2683, 0.7337, 0.7183], ["H", "2i", 0.19, 0.227, 0.7943], ["H", "2i", 0.2303, 0.0157, 0.6909], ["H", "2i", 0.4049, 0.4348, 0.4776], ["H", "2i", 0.399, 0.1566, 0.2769], ["O", "2i", 0.2494, 0.3828, 0.9565], ["O", "2i", 0.3654, 0.7008, 0.9342], ["O", "2i", 0.4811, 0.4148, 0.6948], ["N", "2i", 0.2953, 0.5944, 0.1387], ["S", "2i", 0.4872, 0.6811, 0.0472], ["Cl", "2i", 0.23, 0.8543, 0.4756]], "relaxed_in": "r²SCAN+rVV10", "starting_structure": "a measured one from the Crystallography Open Database"}, "values": {"filled_shells": {"C 2p": {"electrons_per_atom": 2.8, "centre_eV": -4.5, "lower_mark_eV": -9.2, "upper_mark_eV": -0.8}, "H 1s": {"electrons_per_atom": 0.7, "centre_eV": -5.72, "lower_mark_eV": -9.8, "upper_mark_eV": -2.9}, "O 2p": {"electrons_per_atom": 4.7, "centre_eV": -3.43, "lower_mark_eV": -6.8, "upper_mark_eV": -1.0}, "N 2p": {"electrons_per_atom": 3.8, "centre_eV": -5.39, "lower_mark_eV": -9.9, "upper_mark_eV": -1.2}, "S 3p": {"electrons_per_atom": 1.5, "centre_eV": -7.4, "lower_mark_eV": -10.6, "upper_mark_eV": -4.3}, "Cl 3p": {"electrons_per_atom": 5.1, "centre_eV": -2.78, "lower_mark_eV": -6.2, "upper_mark_eV": -0.9}}, "shares_within_0.3_eV_of_the_valence_band_top_percent": {"C 2p": 67, "Cl 3p": 25, "O 2p": 6, "N 2p": 1, "the rest": 1}, "shares_within_0.3_eV_of_the_conduction_band_bottom_percent": {"C 2p": 74, "O 2p": 13, "N 2p": 2, "Cl 3p": 2, "S 3p": 2, "the rest": 6}, "shares_of_the_highest_filled_state_percent": {"C 2p": 62, "Cl 3p": 31, "O 2p": 5, "the rest": 1}, "shares_of_the_lowest_empty_state_percent": {"C 2p": 76, "O 2p": 10, "S 3p": 3, "Cl 3p": 2, "N 2p": 1, "the rest": 7}}, "ground_state": {"method": "r²SCAN+rVV10", "program": "our DFT code", "energy_above_hull_meV_per_atom": 277, "magnetic_order": "none"}, "notes_on_the_results": {"notes": ["What a shell has below the lowest energy that is counted, as in the 2s bands of N, O and F, is left out, so its count can be short. That limit may run through a band here, so the marks and centres of S 3p may depend on it.", "The remaining notes are on the crystal's structure and ground state.", "Its volume ends 7% smaller than in the measured structure from which it began. The calculation leaves out thermal and zero-point expansion."]}, "run_times": {"this_property": ["Our DFT code, r²SCAN+rVV10 single point with density of states (58 atoms, 45 k-points, 396-point k-mesh for the density of states): 4.6 min on 16 vCPUs (Intel Xeon)."]}}